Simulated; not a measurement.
{"material": "amorphous Si₆₅La₃₀B₅ oxynitride with 15% N", "nominal_atomic_percent": {"B": 1.85, "La": 11.12, "N": 9.44, "O": 53.49, "Si": 24.09}, "how_its_cells_were_made": "The learned potential PET-MAD-S 1.6 cooled 6 melts of about 100 atoms (starting temperature 4300 to 4500 K) at 120 K/ps, with its pressure corrected to DFT's, to 45% of their starting temperature, and then to 300 K in a few ps. VASP, in r²SCAN+rVV10 without spin, then relaxed each glass's atoms and volume at 0 K. Springs kept the hot anions from pairing. So fast a quench leaves more disorder than a real glass has, and the composition may really crystallise or unmix.", "cell": "Number 2 of 5. One cell's values scatter about the glass's.", "atoms_in_the_cell": {"B": 2, "La": 11, "N": 9, "O": 54, "Si": 24}, "structure": {"method": "A learned potential's quench, last relaxed in r²SCAN+rVV10 by our DFT code.", "cubic_cell_side_angstrom": 11.025, "positions_angstrom": {"B": [[1.5, 4.45, 3.51], [6.81, 8.3, 8.94]], "La": [[0.67, 8.11, 9.97], [4.32, 3.99, 9.59], [10.92, 7.78, 2.4], [10.54, 0.47, 1.38], [10.39, 0.39, 7.72], [4.67, 10.63, 4.32], [5.73, 9.08, 0.88], [4.97, 3.73, 3.91], [7.7, 6.92, 4.1], [9.44, 4.42, 1.41], [10.89, 4.22, 6.82]], "N": [[5.41, 5.97, 11.01], [4.51, 1.85, 8.17], [2.05, 7.27, 3.87], [3.89, 1.84, 5.4], [6.92, 9.59, 5.02], [3.98, 5.93, 2.33], [7.22, 6.83, 8.9], [9.12, 2.42, 5.74], [4.57, 4.24, 6.58]], "O": [[2.33, 1.36, 1.02], [1.13, 5.12, 8.77], [2.34, 5.96, 6.31], [3.99, 9.37, 6.73], [8.12, 5.76, 0.26], [10.76, 2.59, 8.42], [1.96, 0.9, 3.96], [1.92, 9.82, 5.43], [2.13, 0.17, 7.61], [6.75, 4.27, 9.54], [10.74, 0.39, 5.18], [2.68, 8.58, 8.46], [1.98, 7.35, 0.99], [8.59, 0.46, 3.73], [6.32, 2.26, 6.04], [2.42, 3.47, 3.79], [1.46, 9.87, 0.44], [5.32, 8.57, 9.2], [8.96, 4.76, 8.43], [10.29, 2.24, 3.12], [9.74, 9.74, 9.13], [8.86, 3.03, 10.61], [9.9, 7.15, 8.04], [0.24, 0.84, 10.16], [0.62, 9.07, 7.39], [8.25, 6.17, 6.3], [4.28, 8.63, 3.24], [0.74, 4.99, 4.54], [8.63, 10.88, 0.38], [6.46, 4.82, 2.56], [8.0, 0.25, 6.87], [3.26, 0.01, 9.83], [7.43, 8.94, 10.16], [6.49, 10.4, 2.59], [9.3, 9.12, 6.27], [7.93, 2.35, 8.19], [10.99, 5.97, 0.02], [1.23, 2.59, 6.0], [4.48, 6.79, 7.52], [2.52, 5.05, 11.0], [0.44, 9.99, 3.12], [0.5, 3.45, 10.86], [7.1, 8.94, 7.69], [1.39, 5.0, 2.27], [4.57, 2.59, 0.33], [9.93, 8.65, 0.39], [6.33, 7.32, 2.18], [4.08, 10.85, 1.13], [4.58, 1.71, 2.83], [0.01, 7.14, 5.69], [2.21, 2.34, 9.22], [9.47, 6.1, 3.03], [4.52, 6.38, 4.87], [8.73, 8.87, 3.14]], "Si": [[0.99, 10.71, 4.42], [0.64, 2.31, 9.72], [3.12, 1.09, 8.62], [8.9, 9.57, 10.51], [2.28, 9.62, 7.07], [3.99, 1.54, 1.36], [4.74, 2.54, 6.67], [2.61, 10.92, 0.28], [6.9, 5.81, 10.25], [5.63, 5.93, 1.65], [8.44, 6.26, 7.89], [9.66, 1.51, 4.43], [4.26, 8.32, 8.01], [2.33, 2.19, 4.93], [8.2, 3.52, 9.27], [3.69, 7.18, 3.59], [4.0, 5.77, 6.35], [10.43, 8.12, 6.84], [0.97, 4.94, 10.34], [2.53, 5.91, 1.39], [7.73, 9.7, 6.46], [1.37, 6.45, 5.09], [7.8, 1.9, 6.63], [7.75, 10.08, 3.59]]}}, "density": {"method": "The volume that VASP's r²SCAN+rVV10 gave after the learned potential's quench.", "known_error": "It was 4% from the measured density (root mean square) in 45 oxide glasses and dense films.", "g_per_cm3": 3.98}, "thermal_conductivity": {"method": "Calculated by the harmonic theory of Allen and Feldman, in r²SCAN+rVV10 without spin, by our plane-wave PAW DFT code. That relaxed the cell's atoms again at its volume, to 0.003 eV/Å, and found its force constants by perturbation theory, at 500 eV and Γ. They were interpolated to 4×4×4 wavevectors, with the long-ranged forces of the Born charges. A mode's diffusivity sums its couplings to the others by the heat flux, and we gave that sum's delta function a Gaussian's standard deviation of 1.4 meV, which is four spacings of the lower half of the modes. The modes have Bose–Einstein statistics, and the structure is frozen at every temperature. Anharmonicity, the long free paths of sound waves, any electrons' heat and a film's interfaces are left out.", "known_error": "It usually reads low, and it failed its check on films. For about 55 bulk oxide glasses at room temperature, it gave a median 0.8 of the measured value, and 0.65 to 1.1 for eight in ten. About a quarter of those were measured as diffusivities, which we multiplied by our own heat capacities. For 19 oxide and nitride films the median was 0.8 too, but that range was 0.5 to 1.6, and it predicted the changes between one laboratory's films no better than assuming none. In–Zn and In–Ga–Zn oxides read 0.45 to 0.75, and no oxide of Hf or Zr could be checked. Other temperatures are nearly unchecked, and the cold values can be much lower still, as Si₃N₄'s was at 100 K.", "cautions": ["Some of these results are doubtful; see the notes after them."], "at_300_k_w_per_m_k": 0.731, "along_x_y_and_z_at_300_k_w_per_m_k": [0.714, 0.764, 0.715], "by_temperature_w_per_m_k": {"100 K": 0.359, "150 K": 0.501, "200 K": 0.603, "250 K": 0.676, "300 K": 0.731, "400 K": 0.804, "500 K": 0.849, "600 K": 0.878}, "notes_on_the_results": {"cautions": ["In this cell, some interpolated modes away from Γ are imaginary, and are left out."]}}, "dielectric_response": {"method": "Perturbation theory in r²SCAN+rVV10 by our DFT code, on a shifted 2×2×2 mesh, with the ions' part from the harmonic modes at Γ. One soft mode can dominate that part in a cell.", "known_error": "These weren't themselves checked against measurements. In 356 oxide cells both constants were a median 2% above those of a method in VASP, whose static constant erred by about 25% against measured oxides. That one was 1.6 to 1.8 times too high for five of nine films with much La or Zr, and only 0.4 to 0.6 of the four highest measured constants, those of Nb₂O₅, SrTa₂O₆, LaLuO₃ and a bismuth borate.", "electronic_dielectric_constant": 3.18, "static_dielectric_constant": 11.4, "mean_born_charges_e": {"B": 2.55, "La": 4.02, "N": -2.26, "O": -1.97, "Si": 3.22}}, "notes_on_the_results": {"remarks": ["One melt gave no relaxation. The relaxation stalled."]}, "run_times": ["r²SCAN+rVV10 relaxation, perturbation theory with a field and Allen–Feldman sums in our DFT code (100 atoms): 493 s on 16 vCPUs (AMD EPYC)."]}